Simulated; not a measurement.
{"guest": "Sn", "face": "Pd(111)", "about": "Sn in place of Pd, from the face inwards. That bears on whether it gathers at the face of a growing film of Pd, or is buried in it.", "method": "Plane-wave PAW DFT in VASP 6.6.1, with its usual datasets at 450 eV. rev-vdW-DF2 made the structures, from the proposals of the learned potential PET-MAD. RPBE, BEEF-vdW and r²SCAN+rVV10 are single points on those, with all lengths scaled to each one's own lattice. The face is an ideal one, in a small cell with no other defect, and energies are electronic unless they say otherwise. The slab is Pd54, 11.3 Å thick with its lowest 18 atoms held, in a cell of 0.60 nm² by 24.8 Å. Its k-mesh is 3×3 for structures and 4×4 shifted for energies, which are extrapolated from a Gaussian smearing of 0.2 eV, and have a dipole correction. The slab's runs have no spin, and each state was tested for a magnet from one start in rev-vdW-DF2. Against rev-vdW-DF2's, lengths are +1.8% in RPBE, +1.8% in BEEF-vdW, -0.3% in r²SCAN+rVV10. The guest is counted from solid α-Sn, and the atom that it replaces from solid Pd.", "search": "One Pd atom was replaced in each of 3 of its planes. At each site, PET-MAD relaxed 32 starts up to 1.5 Å off the site, and DFT the lowest one or two that stayed within 2.4 Å of it and left the other atoms on theirs. Any structure in which whole planes of the film had slid was set aside, even if lower, since these values are for the unfaulted film. The guest may be lower between the atoms, on top of the face, or where a neighbour has filled the site, none of which is sought here, and nor is any barrier.", "known_errors": ["Our check against measurements, mostly quoted ones, had only lone atoms in pure metals, with no halogen and only two on a lattice site. It added the interstitials' zero-point energies. For the deepest H's energy against the enthalpy of solution in the bulk, in 14 cases (H), rev-vdW-DF2 was off by a mean 0.11 eV (24% of their mean size), and by 21% in the changes between them, which met our mark. The first figure is 42% in RPBE, 52% in BEEF-vdW and 23% in r²SCAN+rVV10. For the face's state against the deepest, beside the enthalpy of segregation, in 15 cases (C, S, Si and H), rev-vdW-DF2 was off by a mean 0.29 eV (23% of their mean size), and by 56% in the changes between them, which missed our mark. The first figure is 25% in RPBE, 25% in BEEF-vdW and 30% in r²SCAN+rVV10. Those on a lattice site were off by 0.70 eV (50%) and 0.75 eV (79%), against measurements that we had marked beforehand as weak.", "In random samples, the differences between a case's states and tops moved by a mean 0.01 eV (1% of their mean size) and at most 0.10 eV, in 174 cases, with two more k-points each way in rev-vdW-DF2. Lone atoms' formation energies then moved by a mean 0.01 eV (1% of their mean size) and at most 0.14 eV, in 171 cases. The Bader charges' grid wasn't tested.", "Our DFT code, a second code with its own datasets, differed on the energies between states and tops by a mean 0.02 eV (1% of their mean size) and at most 0.14 eV, in 122 cases, and in r²SCAN+rVV10 by a mean 0.02 eV (1% of their mean size) and at most 0.15 eV, in 122 cases. It didn't repeat the formation energies.", "On lattice sites, a larger slab moved those differences in rev-vdW-DF2 by a mean 0.11 eV (13% of their mean size) and at most 0.53 eV, in 18 cases, and the formation energies by a mean 0.09 eV (5% of their mean size) and at most 0.59 eV, in 20 cases.", "Between the atoms, a larger slab moved those differences in rev-vdW-DF2 by a mean 0.08 eV (4% of their mean size) and at most 0.37 eV, in 9 cases, and the formation energies by a mean 0.05 eV (4% of their mean size) and at most 0.20 eV, in 9 cases.", "With three times the starts, on the same potential, 1 of 119 states and 1 of 15 tops were new or over 0.05 eV lower."], "sites": [{"site_under_the_outermost_atoms_Å": 0.0, "the_guest_lies": "in the site", "formation_energy_eV": {"rev-vdW-DF2": -2.65, "RPBE": -2.42, "BEEF-vdW": -2.52, "r²SCAN+rVV10": -2.79, "range": "0.37 eV, 14% of their mean size", "signs": "agree"}, "energy_over_that_at_4.5_Å_eV": {"rev-vdW-DF2": -0.43, "RPBE": -0.27, "BEEF-vdW": -0.26, "r²SCAN+rVV10": -0.41, "range": "0.17 eV, 50% of their mean size", "signs": "agree"}, "in_rev-vdW-DF2": {"move_off_the_site_Å": 0.07, "height_over_the_clean_face's_outermost_atoms_Å": 0.07, "nearest_neighbours_Å": {"Pd": [2.77, 2.77, 2.77, 2.77, 2.77, 2.77, 2.81, 2.81, 2.81]}, "bader_charge_e": 0.76, "largest_move_of_a_film_atom_Å": 0.04, "it_and_its_neighbours_Å": "Sn 0.00 0.00 0.07; Pd 2.76 0.00 0.03; Pd 1.38 -2.39 0.03; Pd -1.38 -2.39 0.03; Pd -2.77 0.00 0.03; Pd 1.38 2.40 0.03; Pd -1.38 2.40 0.03; Pd 1.39 0.80 -2.24; Pd -1.39 0.80 -2.24; Pd 0.00 -1.60 -2.24"}}, {"site_under_the_outermost_atoms_Å": 2.3, "the_guest_lies": "in the site", "formation_energy_eV": {"rev-vdW-DF2": -2.36, "RPBE": -2.28, "BEEF-vdW": -2.38, "r²SCAN+rVV10": -2.53, "range": "0.25 eV, 10% of their mean size", "signs": "agree"}, "energy_over_that_at_4.5_Å_eV": {"rev-vdW-DF2": -0.15, "RPBE": -0.13, "BEEF-vdW": -0.12, "r²SCAN+rVV10": -0.15, "range": "0.03 eV, 22% of their mean size", "signs": "agree"}, "in_rev-vdW-DF2": {"move_off_the_site_Å": 0.1, "height_over_the_clean_face's_outermost_atoms_Å": -2.16, "nearest_neighbours_Å": {"Pd": [2.75, 2.75, 2.75, 2.77, 2.77, 2.77, 2.77, 2.77, 2.77, 2.83, 2.83, 2.83]}, "bader_charge_e": 0.97, "largest_move_of_a_film_atom_Å": 0.08, "it_and_its_neighbours_Å": "Sn 0.00 0.00 -2.16; Pd 1.38 -0.80 0.08; Pd 0.00 1.60 0.08; Pd -1.39 -0.80 0.08; Pd -1.38 2.40 -2.24; Pd -2.77 0.00 -2.24; Pd -1.38 -2.39 -2.24; Pd 1.38 2.40 -2.24; Pd 2.77 0.00 -2.24; Pd 1.39 -2.39 -2.24; Pd -1.38 0.80 -4.50; Pd 0.00 -1.60 -4.50; Pd 1.39 0.80 -4.50"}}, {"site_under_the_outermost_atoms_Å": 4.5, "the_guest_lies": "in the site", "formation_energy_eV": {"rev-vdW-DF2": -2.22, "RPBE": -2.15, "BEEF-vdW": -2.26, "r²SCAN+rVV10": -2.38, "range": "0.23 eV, 10% of their mean size", "signs": "agree"}, "in_rev-vdW-DF2": {"move_off_the_site_Å": 0.04, "height_over_the_clean_face's_outermost_atoms_Å": -4.47, "nearest_neighbours_Å": {"Pd": [2.77, 2.77, 2.77, 2.77, 2.77, 2.77, 2.77, 2.77, 2.77, 2.79, 2.79, 2.79]}, "bader_charge_e": 0.94, "largest_move_of_a_film_atom_Å": 0.06, "it_and_its_neighbours_Å": "Sn 0.00 0.00 -4.47; Pd 2.77 0.00 -4.49; Pd 1.38 2.40 -4.48; Pd -1.39 2.40 -4.49; Pd 1.38 -2.40 -4.49; Pd -1.39 -2.40 -4.48; Pd -2.77 0.00 -4.48; Pd 1.39 -0.80 -2.21; Pd -1.39 -0.80 -2.21; Pd 0.00 1.61 -2.21; Pd 1.38 0.80 -6.76; Pd 0.00 -1.60 -6.76; Pd -1.39 0.80 -6.76"}}], "run_times": ["rev-vdW-DF2 single points on a crystal at several volumes in VASP, 2 runs (1 to 2 atoms): 374 to 444 s each on 16 vCPUs (AMD EPYC).", "RPBE single points on a crystal at several volumes in VASP, 2 runs (1 to 2 atoms): 25 to 39 s each on 16 vCPUs (AMD EPYC, Intel Xeon).", "BEEF-vdW single points on a crystal at several volumes in VASP, 2 runs (1 to 2 atoms): 225 to 406 s each on 16 vCPUs (Intel Xeon).", "r²SCAN+rVV10 single points on a crystal at several volumes in VASP, 2 runs (1 to 2 atoms): 84 to 303 s each on 16 vCPUs (AMD EPYC).", "a search with the learned potential PET-MAD, 4 runs (54 atoms): 36 to 41 s each on 16 vCPUs (AMD EPYC, Intel Xeon).", "rev-vdW-DF2 relaxation of a slab in VASP, with the learned potential PET-MAD choosing the steps, 5 runs (54 atoms): 582 to 929 s each on 16 vCPUs (AMD EPYC, Intel Xeon).", "rev-vdW-DF2 single point on a slab in VASP, with Bader's charges by critic2, 4 runs (54 atoms): 523 to 716 s each on 16 vCPUs (AMD EPYC, Intel Xeon).", "RPBE, BEEF-vdW and r²SCAN+rVV10 single points on a slab in VASP, 4 runs (54 atoms): 1,892 to 4,485 s each on 16 vCPUs (AMD EPYC, Intel Xeon).", "rev-vdW-DF2 test for spin in VASP, 4 runs (54 atoms): 1,510 to 2,421 s each on 16 vCPUs (AMD EPYC, Intel Xeon)."]}